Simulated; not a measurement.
{"formula": "Y6Ge2AsS3", "space_group": "C2/m", "property": "relaxed structure and formation energy", "method": {"name": "r²SCAN", "program": "dft", "known_error": "On compounds other than oxides and halides in our tests, it missed measured formation enthalpies by 0.06 eV per atom and volumes by 1.6% on average. Its competing phases and elements may have used any of our builds. Put on one zero, their energies agreed within 0.13 meV per atom in nine of ten, but about one magnetic run in fifty ended in another state."}, "notes": ["A learned potential took the relaxation's first steps, and DFT finished it. No distortion of lower symmetry was looked for, except any that an order of spins or orbitals brings, so the crystal may be unstable against one.", "The hull is built from a list of measured and predicted phases of these elements, in the same method. Most of those were relaxed by a learned potential and then loosely by DFT, which in a few left the potential's cell as it was.", "In our tests the cohesive energies of 22 transition metals missed by 0.4 eV per atom on average, and a compound carries its elements' errors in proportion.", "The states at the Fermi level are averaged over about 0.1 eV.", "A label such as Y1 counts that element's sites, in the structure's order.", "The formation energy is relative to hcp Y (ferromagnetic in r²SCAN, unlike the real metal; the moments lower that metal by about 40 meV per Y atom), diamond Ge, black As (not its usual form) and orthorhombic S₈.", "Our list of phases has no other structure of this formula, so none was compared."], "structure": {"cell": {"a": 17.618, "b": 4.053, "c": 8.08, "beta": 102.98}, "sites": [["Y", "4i", 0.1668, 0, 0.0876], ["Y", "4i", 0.1675, 0, 0.5811], ["Y", "4i", 0.4978, 0, 0.7498], ["Ge", "4i", 0.3337, 0, 0.6675], ["As", "2a", 0, 0, 0], ["S", "2c", 0, 0, 0.5], ["S", "4i", 0.3347, 0, 0.1659]], "relaxed_in": "r²SCAN", "before_relaxation": {"source": "a calculated one from the Alexandria database", "space_group": "C2/m", "cell": {"a": 17.622, "b": 4.057, "c": 8.091, "beta": 102.91}, "sites": [["Y", "4i", 0.167, 0, 0.086], ["Y", "4i", 0.1667, 0, 0.5823], ["Y", "4i", 0.4983, 0, 0.7491], ["Ge", "4i", 0.3333, 0, 0.6672], ["As", "2a", 0, 0, 0], ["S", "2c", 0, 0, 0.5], ["S", "4i", 0.3347, 0, 0.166]]}}, "values": {"formation_energy_eV_per_atom": -1.839, "energy_above_hull_meV_per_atom": 16, "cohesive_energy_eV_per_atom": 5.52, "band_gap_eV": 0.0, "states_at_fermi_level_per_eV_per_atom": 0.17, "unenhanced_sommerfeld_coefficient_mJ_per_K2_per_mol_of_atoms": 0.41, "density_g_per_cm3": 5.02, "volume_Å3_per_atom": 23.43, "magnetic_order": "none", "dimensions_of_bonding": 3, "is_polar": false, "nearest_neighbours_Å": {"Y–Ge": 2.82, "Y–As": 2.86, "Y–S": 2.87}, "neighbours": {"Y1": "2 Ge at 2.83 Å, 1 As at 2.86 Å and 3 S at 2.88 Å", "Y2": "3 Ge at 2.85 Å and 3 S (1 at 2.88 and 2 at 2.89 Å)", "Y3": "1 Ge at 2.82 Å, 2 As at 2.86 Å and 3 S (2 at 2.87 and 1 at 2.88 Å)", "Ge": "6 Y (1 at 2.82, 2 at 2.83 and 3 at 2.85 Å) [octahedron]", "As": "6 Y at 2.86 Å [AsY₆ octahedron]", "S1 and S2": "6 Y at 2.87 to 2.89 Å [SY₆ octahedron]"}, "shortest_distances_of_other_pairs_Å": {"Y–Y": 3.98}, "lowest_mixture_of_other_formulas": [{"formula": "Y2GeS", "space_group": "I4_1/amd", "share_of_atoms": 0.4, "formation_energy_eV_per_atom": -1.729, "structure_is_from": "Alexandria"}, {"formula": "Y3GeS2", "space_group": "Immm", "share_of_atoms": 0.4, "formation_energy_eV_per_atom": -1.944, "structure_is_by_analogy": true}, {"formula": "Y6As5S", "space_group": "C2/m", "share_of_atoms": 0.2, "formation_energy_eV_per_atom": -1.928, "structure_is_from": "Alexandria"}], "energy_above_that_mixture_meV_per_atom": 16}, "notes_on_the_results": {"notes": ["Through its 1 As and 3 S, Y1 shares edges with 5 Y, and corners with 10 Y (Y–As/S–Y 89 to 180°). Through its 3 S, Y2 shares edges with 3 Y, and corners with 9 Y (Y–S–Y 89 to 180°). Through its 2 As and 3 S, Y3 shares edges with 8 Y, and corners with 9 Y (Y–As/S–Y 89 to 180°). That count leaves out Ge.", "No lower state came from starting with parallel spins."]}, "run_times": {"relaxation_and_ground_state": ["The learned potential PET-MAD, first guess at the structure, which DFT may not use (12 atoms): 14 s on 4 vCPUs (AMD EPYC).", "r²SCAN single point, 2 runs (12 atoms): 15 s (135 k-points, light settings) and 19 s (36 k-points, spin-polarised) on 4 vCPUs (AMD EPYC).", "r²SCAN single point, 3 runs (12 atoms): from 7 s (135 k-points, spin-polarised, light settings) to 10 s (288 k-points) on 16 vCPUs (AMD EPYC), summing to 26 s.", "r²SCAN relaxation (12 atoms, 162 k-points, 5 steps): 18 s on 16 vCPUs (AMD EPYC).", "r²SCAN single point with band energies (12 atoms, 160 k-points, bands at 225 k-points): 12 s on 16 vCPUs (AMD EPYC).", "Together these used 18 vCPU-minutes."]}}